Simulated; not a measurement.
{"formula": "Li3Zn2SbO6", "space_group": "C2/m", "property": "point defect", "of": {"defect": "N on O's site", "site": ["O", "8j", 0.235, 0.3425, 0.7356]}, "method": {"name": "DD-RSH-CAM supercell at one k-point, with the atoms held where r²SCAN left them after a search in PBEsol, and corrected for its size", "program": "Our DFT code for the hybrid's energies, with VASP 6.6.1 for the search and the defect's orbitals, our DFT code for the band gap and the permittivities, and pydefect 0.10.1 for the correction", "known_error": "Four deep acceptors' levels were 0.4 to 1.2 eV deeper than measured. Those checks against measurement, and any on this hybrid's levels in the notes, took its energies from VASP, and weren't repeated with our DFT code's, which are used here."}, "notes": ["Each charge's spin was chosen at a k-point that splits degenerate levels, and in PBEsol unless another came close there, so a higher one may be the true one. Only the nearest neighbours are listed, so longer bonds may be left out.", "In our tests on nine oxides of Zn, Cd or main-group metals, DD-RSH-CAM's gap was always wider than the measured one, by 0.7 eV on average. So this gap may be too wide, and levels may lie nearer one edge or both than is given.", "The remaining notes are on the crystal's structure and ground state.", "The gap in r²SCAN is typically 20 to 30% too narrow, by our tests."], "caution": "Some of these results are doubtful; see the notes after them.", "values": {"host_band_gap_eV": 6.36, "stable_charges": [1, 0, -1], "transition_levels": [{"charges": "+1/0", "above_valence_band_eV": null, "below_conduction_band_eV": null}, {"charges": "0/-1", "above_valence_band_eV": 3.18, "below_conduction_band_eV": 3.18}]}, "structure": {"cell": {"a": 5.246, "b": 9.035, "c": 5.181, "beta": 110.21}, "sites": [["Li", "2a", 0, 0, 0], ["Li", "4g", 0, 0.329, 0], ["Zn", "4h", 0, 0.1664, 0.5], ["Sb", "2d", 0, 0.5, 0.5], ["O", "4i", 0.263, 0, 0.7284], ["O", "8j", 0.235, 0.3425, 0.7356]], "relaxed_in": "r²SCAN", "starting_structure": "a calculated one from the Materials Project"}, "ground_state": {"method": "r²SCAN", "program": "our DFT code", "energy_above_hull_meV_per_atom": 13, "magnetic_order": "none"}, "notes_on_the_results": {"notes": ["Charges from +1 to −1 were calculated, in a supercell of 96 atoms whose images lie 10.4 Å apart. There, at one mean-value k-point, away from Γ, VASP relaxed ten defect structures with PBEsol, and then, with r²SCAN, the best at each charge that the defect held. A relaxation stops, often at its first step in the second functional, once it is predicted to gain under 4 meV more in the first or 8 meV in the second, and that gain is counted. One that runs out of steps may have up to 50 meV left. The size correction (after Kumagai and Oba) uses a static permittivity of 14 to 25 by axis. Of two sites it is on the one that is lowest at a charge of −1, by 0.03 eV in PBEsol. Its other charges were started only there, and on another site its levels may differ.", "VASP then ran DD-RSH-CAM on three of the defect's structures and on the perfect cell, with the atoms held. Those are the states that were stable in r²SCAN or might become so, and the hybrid hasn't tested any other charge. The valence-band top is the perfect cell's highest level, moved by r²SCAN's step from its k-point to the true top, and the gap of 6.4 eV is DD-RSH-CAM's by our DFT code. These values leave out spin–orbit coupling, which hardly changes the ground state's gap. DD-RSH-CAM's share of exact exchange falls from 100% at short range to 28% at long range, which is the inverse of the crystal's electronic permittivity, and is half way between at 0.3 Å. Our DFT code then ran each of VASP's DD-RSH-CAM supercells again, with its own PAW files, starting from VASP's spins, and sought no other spin. The hybrid's energies and forces, the potentials for its size corrections and the perfect cell's levels are all our DFT code's. VASP's runs give only the shapes and heights of the defect's orbitals, which decide whether a state counts, and the atoms' shares of the spin.", "As the Fermi level rises through the gap, the defect's charge goes from +1 to 0, then −1. (0/−1) lies 3.18 eV above the valence-band top and 3.18 eV below the conduction-band bottom.", "At a charge of −1, it has 1 Sb at 1.99 Å, 2 Zn at 2.01 Å and 3 Li at 2.10 Å, where O had 1 Sb at 2.00 Å, 2 Zn at 2.13 Å and 3 Li at 2.13 to 2.21 Å. At a charge of 0, with one unpaired electron and 72% of the atoms' spin on one N, it has 1 Sb at 2.05 Å, 2 Zn at 2.07 Å and 3 Li at 2.18 to 2.25 Å, where O had 1 Sb at 2.00 Å, 2 Zn at 2.13 Å and 3 Li at 2.13 to 2.21 Å. At a charge of +1, with two unpaired electrons and 67% of the atoms' spin on one N, it has 2 Zn at 2.11 Å, 1 Sb at 2.10 Å and 3 Li at 2.22 to 2.37 Å, where O had 1 Sb at 2.00 Å, 2 Zn at 2.13 Å and 3 Li at 2.13 to 2.21 Å.", "At a charge of +1, DD-RSH-CAM leaves a force of 1.9 eV/Å, net of any in the perfect cell, on an atom, so that state might gain up to some tenths of an eV by relaxing.", "With two or more holes, this defect may have a lower structure than the search found, since the atoms around it can then bond or move in more ways than were tried. So the values that this is likeliest to change aren't given, and the others are for the structures that were found."]}, "run_times": {"this_property": ["Our DFT code, r²SCAN DFPT permittivity and Born charges with their ground state (12 atoms, 100 k-points, further k-points of its own for the field's response): 10 s on 16 vCPUs (AMD EPYC).", "Our DFT code, RPA@r²SCAN dielectric matrix at one q-point with its ground state (12 atoms, 5 k-points, 1,034 empty bands, 150 eV screening cutoff): 13 s on 16 vCPUs (AMD EPYC).", "Our DFT code, DD-RSH-CAM single point (12 atoms, 40 k-points): 19 s on 16 vCPUs (AMD EPYC).", "Our DFT code, DD-RSH-CAM's screened stand-in single point with band energies (12 atoms, 40 k-points, bands at 2 k-points): 39 s on 16 vCPUs (AMD EPYC).", "Our DFT code, r²SCAN single point (12 atoms, 100 k-points): 9 s on 4 vCPUs (AMD EPYC).", "Our DFT code, HSE06 single point with band energies (12 atoms, 40 k-points, bands at 2 k-points): 23 s on 16 vCPUs (AMD EPYC).", "Our DFT code, r²SCAN single point with band energies (12 atoms, 180 k-points, bands at 4 k-points): 12 s on 4 vCPUs (AMD EPYC).", "Our DFT code, r²SCAN DFPT Γ-point phonons, permittivity and Born charges with their ground state (12 atoms, 100 k-points, further k-points of its own for the field's response): 21 s on 16 vCPUs (AMD EPYC).", "pydefect, finite-size charge corrections, 14 runs: 2 to 4 s each on 4 vCPUs, summing to 35 s.", "Our DFT code, DD-RSH-CAM single point of a supercell, 4 runs (96 atoms, 1 k-point): from 11 min to 34 min (spin-polarised) on 4 vCPUs (Intel Xeon), summing to 85 min.", "Its runs, timed or not, include those on the perfect crystal, and the semilocal search for the defect's structures."]}}